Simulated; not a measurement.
{"property": "capture of carriers at a defect's level", "host": "4H-SiC", "formula": "SiC", "space_group": "P6_3mc", "defect": "B on a site of C next to B on a site of Si", "symbol": "B_C–B_Si", "level": "(-1/-2)", "lies_on": "the hexagonal site of Si and the quasi-cubic site of C", "series": ["Capture at the levels of B_C–B_Si in 4H-SiC", "Capture at the (-1/-2) level of B_C in 4H-SiC, alone and with a neighbouring defect", "Capture at the (-1/-2) level of B_Si in 4H-SiC, alone and with a neighbouring defect"], "method": "Every value is calculated by DFT, and not measured, in our plane-wave PAW DFT code. Each is under its method's name: the screened hybrid HSE06; DD-r²SCAN, which is r²SCAN with a share of 1/ε∞ = 0.151 of unscreened exact exchange; the middle-range hybrid HISS; or plain r²SCAN, whose gap is too narrow. The cell has 160 sites, on r²SCAN's lattice, with a shifted 2×2×2 k-mesh and smooth cutoffs centred on 390 eV (HSE06, DD-r²SCAN, HISS and r²SCAN). Each charge's start came from a search of many sites, shapes and spins in r²SCAN and HSE06, on an earlier build. HSE06 relaxed those starts. To find two states that a downhill path joins, one charge's structure is then given the other charge and relaxed. Each method relaxed both states at those spins, and followed each along the line through the minima, with closed shells kept unpolarised. Lower electronic states were searched for at both minima's structures, and not at the other points. The points take a looser SCF tolerance than the default, which moved a test's energy by under 0.2 meV. Where the carrier leaves its orbital on the defect, the difference of the two curves is extended as a straight line. Levels have Kumagai and Oba's correction (Phys. Rev. B 89, 195205), and count from that method's own band edges. The ions beyond the cell are added, as a second vibration that a point charge displaces, to the relaxation energies, Huang–Rhys factors, light, barriers and cross-sections. Cross-sections follow Alkauskas, Yan and Van de Walle (Phys. Rev. B 90, 075202), on each method's anharmonic curves. All take HSE06's electron–phonon coupling with the bands within 26 meV of the edge, uncorrected for the cell's charge, and a point charge's Sommerfeld factor at HSE06's harmonic mean mass. That analysis is by our own code. There is no spin–orbit coupling, dispersion term, vibrational entropy or narrowing of the gap by vibrations.", "lab_check": {"result": "This kind missed most of the marks that were set before it was compared with measurements. Only its levels passed. The figures are HSE06's, mostly for Si, Ge and GaN, and no gate oxide or silicon nitride was checked.", "levels": "Passed in HSE06 and DD-r²SCAN, and missed in the other two. 55 of 57 were found, and missed by 0.13 eV on average (10% of the gap), and by up to 0.67. DD-r²SCAN's missed by 0.13, HISS's by 0.18 and r²SCAN's by 0.28. Differences within a host missed by 0.14 eV, which is 90% of their mean size, though those over 0.2 eV had the right sign in 93% of pairs. The only three in oxides (Ga₂O₃ and ZnO) were all about 0.4 eV too shallow (34 to 71% of their depth). HSE06's gaps of GaN and AlN are 8% too narrow, and the other hybrids' 5 to 16% too wide. Oxides' gaps may be further off.", "relaxation_energies": "Missed. 20 were too large by 0.17 eV on average (53% of the measured mean), as an offset and not a factor, and the other hybrids' were larger still. In GaN about 0.07 eV of that comes from how the measured ones are defined. Changes within a host were good to 28%, and those over 0.1 eV had the right sign in 96% of pairs. Ten phonon energies were 37% too low, largely as they leave out the ions beyond the cell.", "light": "Missed. All 16 energies were too low, by 0.45 eV on average (17%; DD-r²SCAN's missed by 12% and HISS's by 11%) and by up to 1.3 in ZnO, though changes over 0.2 eV within a host all had the right sign. Ten widths in GaN were within 11% on average, but their order was unreliable.", "cross_sections": "Missed badly. 30 of 44 got a value. The 16 that release under three times their relaxation energy were off by a median factor of 10, and by up to 10⁵. The other 14 were off by a median factor of about 6,000, and by up to 10¹⁰ or more, nearly all too low, as were all 7 at attractive centres.", "barriers": "Missed. The cross-sections' own had a value for only 11, which missed by 0.02 eV on average, or as much as their size. Of the 16 classical barriers on the curves, 8 were under 0.1 eV, and the rest were 0.12 to 2.3 eV. So a high barrier or a small cross-section here doesn't show that the real capture is slow."}, "known_error": "A random sample, of 69 levels of 25 defects, was repeated in HSE06 in a cell about twice as large, at one k-point. In gaps over 2 eV the levels moved by 0.3% of the gap on average, the relaxation energies by 1.5% of their mean and the barriers by 5% of theirs. In narrower gaps those were 1.3%, 7% and 27%, the last mostly in a few cases. Cross-sections typically moved under twofold, but at worst by over 10⁵ (in Ge). By the later, fuller set of those repeats, about one in nine distances between the minima, and one in seven Huang–Rhys factors, moved by 10% or more. Searching 26 crossings in all coordinates changed their barriers by about 20% of their mean, and lowered 5 by over 0.1 eV. In a small cell, VASP's HSE06 repeated 172 sums of the two relaxation energies to 0.3% of their mean in the wider gaps, and to 0.5% in the narrower. In one more it ended in another electronic state, and was 55% higher. A barrier that rests on an extended curve is rough. Searching 61 defects again, with three times the random moves, found a lower state at 7 of their 183 stable charges (4%).", "definitions": "Q is the mass-weighted distance along the straight line from the higher charge's minimum (x = 0) to the lower's (x = 1). A charge's relaxation energy is its energy at the other's structure above its own minimum. Its phonon energy is from the cell's curvature along Q about that minimum, and its Huang–Rhys factor counts the phonons in its relaxation. A barrier on the curves is the least classical energy at which the two states meet, with the carrier at its band's edge. Tunnelling or a crossing off the line can make a real activation energy far lower, and a repulsive centre's field adds to it. Marcus's is (released − λ)²/4λ, for the mean relaxation energy λ, where the two are within twofold. A capture is inverted if it releases more than the final charge's relaxation energy. Light's energies are vertical ones, between the level and that band's edge. They're given where they lie in the gap and both charges keep the carrier on the defect, and don't show that it glows. A width is at half height, for a Gaussian. It takes one vibration along the line for all those in the cell, and so is narrower than they would give wherever soft and stiff ones both take part. A cross-section is for direct capture by many phonons alone, into one final structure, and is the coefficient over √(3kT/m), with the density-of-states mass. It leaves out capture through excited or hydrogen-like states, other vibrations, Auger capture and light, so a real one can be far larger. The carrier is taken to be in its band, though many oxides trap holes by themselves. A host's atom between the sites, with an empty site beside it, has sometimes just swung aside by about 1 Å, with its bonds whole. A small v is a vacancy.", "notes_with_values_in_HSE06_unless_they_name_another_method": ["Some of these results are doubtful; see the notes after them."], "band_gap_eV": {"HSE06": 3.14, "DD-r²SCAN": 3.5, "HISS": 3.68, "r²SCAN": 2.61}, "level_above_valence_band_eV": {"HSE06": 1.74, "DD-r²SCAN": 1.93, "HISS": 2.11, "r²SCAN": 1.41}, "distance_between_the_minima_u½Å": {"HSE06": 0.92, "DD-r²SCAN": 0.97, "HISS": 1.01, "r²SCAN": 0.92}, "longest_move_of_an_atom_Å": {"HSE06": 0.18, "DD-r²SCAN": 0.19, "HISS": 0.19, "r²SCAN": 0.18}, "part_of_each_relaxation_energy_from_ions_beyond_the_cell_eV": 0.09, "states": [{"charge": -1, "net_spin_μB": 1, "structure_in_HSE06": "One B lies on a 4-fold site of C, with 3 Si at 1.93 to 1.94 Å and 1 B at 2.06 Å. One B lies on a 4-fold site of Si, with 3 C at 1.69 to 1.70 Å and 1 B at 2.06 Å. Those two atoms are 2.06 Å apart.", "relaxation_energy_eV": {"HSE06": 0.62, "DD-r²SCAN": 0.66, "HISS": 0.75, "r²SCAN": 0.55}, "phonon_energy_meV": {"HSE06": 69, "DD-r²SCAN": 69, "HISS": 70, "r²SCAN": 67}, "Huang_Rhys_factor": {"HSE06": 8.4, "DD-r²SCAN": 9.1, "HISS": 10.0, "r²SCAN": 7.6}}, {"charge": -2, "net_spin_μB": 0, "structure_in_HSE06": "One B lies on a 4-fold site of C, with 1 B at 1.77 Å and 3 Si at 1.93 Å. One B lies on a 4-fold site of Si, with 1 B at 1.77 Å and 3 C at 1.77 to 1.79 Å. Those two atoms are 1.77 Å apart.", "relaxation_energy_eV": {"HSE06": 0.7, "DD-r²SCAN": 0.76, "HISS": 0.82, "r²SCAN": 0.68}, "phonon_energy_meV": {"HSE06": 87, "DD-r²SCAN": 87, "HISS": 89, "r²SCAN": 86}, "Huang_Rhys_factor": {"HSE06": 7.8, "DD-r²SCAN": 8.4, "HISS": 9.0, "r²SCAN": 7.6}}], "electron_capture": {"reaction": "B_C–B_Si(-1) + e⁻ → B_C–B_Si(-2)", "centre": "repulsive", "energy_released_eV": {"HSE06": 1.4, "DD-r²SCAN": 1.57, "HISS": 1.57, "r²SCAN": 1.2}, "Marcus's_barrier_eV": {"HSE06": 0.21, "DD-r²SCAN": 0.26, "HISS": 0.2, "r²SCAN": 0.14}, "emitted_light_eV": {"HSE06": 0.7, "DD-r²SCAN": 0.82, "HISS": 0.75, "r²SCAN": 0.52}, "its_width_at_0_K_eV": {"HSE06": 0.54, "DD-r²SCAN": 0.56, "HISS": 0.58}, "absorbed_light_that_frees_the_carrier_eV": {"HSE06": 2.01, "DD-r²SCAN": 2.24, "HISS": 2.32, "r²SCAN": 1.75}, "direct_multiphonon_cross_section_at_300_K_cm²": {"HSE06": 1.2e-18, "DD-r²SCAN": 4.7e-19, "HISS": 1.1e-18, "r²SCAN": 4.2e-18}, "its_range_among_the_hybrids_in_decades": 0.4, "in_HSE06": {"coupling_eV_per_u½Å": 0.037, "coupling_taken_at": "B_C–B_Si(-2)", "Sommerfeld_factor_at_300_K": 0.014, "coefficient_at_300_K_cm³_per_s": 2.3e-11, "cross_section_cm²": {"150 K": 2.7e-19, "450 K": 3e-18}, "its_activation_energy_near_300_K_eV": 0.06}}, "hole_capture": {"reaction": "B_C–B_Si(-2) + h⁺ → B_C–B_Si(-1)", "centre": "attractive", "energy_released_eV": {"HSE06": 1.74, "DD-r²SCAN": 1.93, "HISS": 2.11, "r²SCAN": 1.41}, "barrier_rests_on_an_extended_curve_in": "HSE06, DD-r²SCAN, HISS and r²SCAN", "Marcus's_barrier_eV": {"HSE06": 0.45, "DD-r²SCAN": 0.52, "HISS": 0.55, "r²SCAN": 0.25}, "emitted_light_eV": {"HSE06": 1.13, "DD-r²SCAN": 1.26, "HISS": 1.36, "r²SCAN": 0.86}, "its_width_at_0_K_eV": {"HSE06": 0.5, "DD-r²SCAN": 0.51, "HISS": 0.56, "r²SCAN": 0.43}, "absorbed_light_that_frees_the_carrier_eV": {"HSE06": 2.44, "DD-r²SCAN": 2.69, "HISS": 2.93, "r²SCAN": 2.09}, "doubts_on_the_cross_section": "An attractive centre often captures much faster through its hydrogen-like states.", "direct_multiphonon_cross_section_at_300_K_cm²": {"HSE06": 3.8e-16, "DD-r²SCAN": 8.8e-17, "HISS": 9.9e-17, "r²SCAN": 3e-15}, "its_range_among_the_hybrids_in_decades": 0.6, "in_HSE06": {"coupling_eV_per_u½Å": 0.12, "coupling_taken_at": "B_C–B_Si(-1)", "Sommerfeld_factor_at_300_K": 27.0, "coefficient_at_300_K_cm³_per_s": 3.5e-09, "cross_section_cm²": {"150 K": 6.3e-16, "450 K": 4e-16}, "its_activation_energy_near_300_K_eV": -0.01}}, "agreement_between_methods": {"the_level_lies": {"in the gap's upper half": "HSE06, DD-r²SCAN, HISS and r²SCAN"}, "the_lower_barrier_on_the_curves_is": {"the electron's": "HSE06, DD-r²SCAN, HISS and r²SCAN"}, "the_electron's_capture_is": {"inverted": "HSE06, DD-r²SCAN, HISS and r²SCAN"}, "the_hole's_capture_is": {"inverted": "HSE06, DD-r²SCAN, HISS and r²SCAN"}, "range_of_λ_among_the_hybrids_as_percent_of_its_mean": 18}, "atoms_in_HSE06": {"orbital_that_takes_the_carrier": "By Löwdin's projections at x = 0.5 and one k-point, which can make like atoms differ, it has 33% on B1 (mostly p) and 22% on B2 (mostly p), and 3% on the half of the atoms that is furthest from the defect.", "bonds_and_near_distances_that_change_most_Å_from_-1_to_-2": ["B1–B2 2.056 → 1.770", "C3–B2 1.702 → 1.785", "C2–B2 1.693 → 1.767", "C1–B2 1.693 → 1.766", "Si4–C2 1.897 → 1.863", "Si5–C1 1.897 → 1.863"], "columns": "atom | place at x = 0, in Å from the defect's middle | move to x = 1, in Å | moments at x = 0 and 1, in μB | Bader charges likewise", "nearest_atoms": ["B1 | 0.00 -0.97 -0.34 | 0.00 0.10 0.04 | 0.29 0.00 | -2.10 -2.17", "B2 | 0.00 0.97 0.34 | 0.00 -0.17 -0.06 | 0.19 0.00 | 1.54 1.24", "C1 | -1.43 1.58 -0.32 | -0.02 0.02 0.00 | 0.05 0.00 | -2.69 -2.71", "C2 | 1.43 1.58 -0.32 | 0.02 0.03 0.00 | 0.05 0.00 | -2.69 -2.71", "C3 | 0.00 0.77 2.03 | 0.00 0.00 0.03 | 0.05 0.00 | -2.69 -2.70", "Si1 | -1.57 -1.91 0.28 | 0.04 0.01 -0.02 | 0.04 0.00 | 2.69 2.62", "Si2 | 0.00 -1.00 -2.28 | 0.00 -0.01 0.05 | 0.04 0.00 | 2.70 2.63", "Si3 | 1.57 -1.91 0.28 | -0.05 0.01 -0.02 | 0.04 0.00 | 2.69 2.62", "Si4 | 1.52 3.39 0.26 | 0.00 -0.01 -0.01 | 0.02 0.00 | 2.83 2.84", "Si5 | -1.52 3.38 0.26 | 0.00 -0.01 -0.01 | 0.02 0.00 | 2.83 2.84"]}, "curves_in_HSE06": {"columns": "x | Q in u½Å | the cell's energy in eV above its own minimum, of B_C–B_Si(-1) | of B_C–B_Si(-2). Brackets mark a point that the curve leaves out, as one charge's electrons are changing their state there or before it, and a dash one that wasn't obtained.", "points": ["-2.51 | -2.32 | 2.579 | (4.728)", "-1.80 | -1.67 | 1.386 | 3.410", "-1.15 | -1.06 | 0.583 | 2.251", "-0.53 | -0.49 | 0.130 | 1.284", "0.00 | 0.00 | 0.000 | 0.611", "0.25 | 0.23 | 0.031 | 0.363", "0.50 | 0.46 | 0.126 | 0.171", "0.75 | 0.69 | 0.290 | 0.045", "1.00 | 0.92 | 0.527 | 0.000", "1.45 | 1.34 | (0.899) | 0.174", "1.81 | 1.67 | – | 0.641", "2.15 | 1.99 | – | 1.447", "2.47 | 2.28 | – | 2.658"]}, "host_crystal": {"primitive_cell_Å": ["3.0779 0.0000 0.0000", "-1.5390 2.6655 0.0000", "0.0000 0.0000 10.0772"], "supercell_matrix": [[0, 4, 0], [2, -1, -1], [-5, -2, 0]], "nearest_image_Å": 12.3, "means_over_directions_in_r²SCAN": {"optical_permittivity": 6.64, "static_permittivity": 10.0, "mean_longitudinal_optical_phonon_meV": 121}, "masses_of_one_band_and_valley_in_HSE06": {"electron": {"density_of_states": 0.35, "harmonic_mean": 0.34}, "hole": {"density_of_states": 1.6, "harmonic_mean": 0.68}}}, "notes_on_the_results": {"notes_with_values_in_HSE06_unless_they_name_another_method": ["In the search for starts this pair at -2 lay above its separated parts at every Fermi level, so there it isn't bound, and would last only while they can't move."]}, "run_times": ["HSE06 relaxation and search for lower electronic states in our DFT code, 3 runs (160 atoms): 20 to 29 s each on one H100.", "HSE06 in our DFT code: both charges' relaxations, the points of both curves, and the searches for lower electronic states (160 atoms): 200 s on one H100.", "HSE06 relaxation of the perfect supercell, and band edges in the primitive cell, in our DFT code (160 atoms): 12 s on one H200.", "HSE06 electron–phonon couplings with the band edges in our DFT code (160 atoms): 86 s on one H100.", "DD-r²SCAN in our DFT code: both charges' relaxations, the points of both curves, and the searches for lower electronic states (160 atoms): 187 s on one H100.", "DD-r²SCAN relaxation of the perfect supercell, and band edges in the primitive cell, in our DFT code (160 atoms): 15 s on one H100.", "HISS in our DFT code: both charges' relaxations, the points of both curves, and the searches for lower electronic states (160 atoms): 255 s on one H100.", "HISS relaxation of the perfect supercell, and band edges in the primitive cell, in our DFT code (160 atoms): 33 s on one H200.", "r²SCAN in our DFT code: both charges' relaxations, the points of both curves, and the searches for lower electronic states (160 atoms): 844 s on 32 vCPUs (AMD EPYC 9755).", "r²SCAN relaxation of the perfect supercell, and band edges in the primitive cell, in our DFT code (160 atoms): 17 s on 32 vCPUs (AMD EPYC)."]}